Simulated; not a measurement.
{"formula": "FeZr6Cl15", "space_group": "Im-3m", "property": "electric field gradients and quadrupole couplings", "method": {"name": "r²SCAN+rVV10", "program": "dft", "known_error": "In our tests on 74 crystals, none a known magnet or with a U, 83 quadrupole couplings lay typically 10% from the measured ones, but small ones can be far off, and in four salts with nearly degenerate d orbitals Fe's Mössbauer splittings were mostly 1.6 to 3 times too large."}, "notes": ["The gradients are for atoms at rest. Vzz is the tensor's principal value of largest size. A coupling is the size of eQVzz/h, for the isotope's tabulated quadrupole moment Q (Stone, IAEA, INDC(NDS)-0833, 2021). A site's number counts its element's sites in the structure's order.", "The remaining notes are on the crystal's structure and ground state.", "r²SCAN+rVV10 can choose the wrong magnetic order, or give one to a crystal that really has none.", "r²SCAN puts the magnetic metals Cr, Fe and Co too low in energy beside many of their compounds, so this crystal's energy above the hull may be too high."], "caution": "The crystal's structure or ground state is in some doubt; see the notes after the results.", "values": {"sites": {"Fe": {"Vzz_1e21_V_per_m2": 12.9, "asymmetry": 0.0}, "Zr": {"Vzz_1e21_V_per_m2": -5.83, "asymmetry": 0.09, "isotope": "91Zr", "quadrupole_coupling_size_MHz": 24.8, "highest_NQR_line_MHz": 7.43}, "Cl1": {"Vzz_1e21_V_per_m2": 12.3, "asymmetry": 0.0, "Vzz_axis": "along ⟨100⟩ (towards a neighbouring Zr)", "isotope": "35Cl", "quadrupole_coupling_size_MHz": 24.3, "highest_NQR_line_MHz": 12.1}, "Cl2": {"Vzz_1e21_V_per_m2": -5.17, "asymmetry": 0.48, "Vzz_axis": "along ⟨100⟩", "isotope": "35Cl", "quadrupole_coupling_size_MHz": 10.2, "highest_NQR_line_MHz": 5.3}}}, "structure": {"cell": {"a": 10.178}, "sites": [["Fe", "2a", 0, 0, 0], ["Zr", "12e", 0.24, 0, 0], ["Cl", "6b", 0, 0.5, 0.5], ["Cl", "24h", 0, 0.2497, 0.2497]], "relaxed_in": "r²SCAN+rVV10", "starting_structure": "a calculated one from the Materials Project"}, "ground_state": {"method": "r²SCAN+rVV10", "program": "dft", "energy_above_hull_meV_per_atom": 16, "magnetic_order": "ferromagnetic", "kind_of_order_is_decided_in_this_method": false}, "notes_on_the_results": {"notes": ["By Löwdin's projections, Cl1's p orbital along the axis of Vzz holds 1.70 electrons, and the two across it 1.91 each on average; Cl2's p orbital along the axis of Vzz holds 1.86 electrons, and the two across it 1.76 each on average. These counts move charge from anions to cations, so they compare only between sites with like neighbours, and to about 0.03 electron. In our tests such counts followed large changes of a gradient, but not always those of about 10%.", "The gradients are those of the magnetic state, whose order, uneven filling of the orbitals or slight distortion can give a site a gradient or an asymmetry that the structure's symmetry forbids. Where it makes a site's atoms differ, the largest is given. Vzz runs from +10.7 to +12.3 at Cl1, from −5.17 to −5.00 at Cl2 and from −5.83 to −1.94 at Zr. An NQR line leaves out the hyperfine field of that order, which would split it.", "The remaining notes are on the crystal's structure and ground state.", "The magnetic order is undecided, since the lowest states are too close to rank with confidence.", "A distortion to a lower symmetry strains the crystal by up to 1.5% and shifts atoms by up to 0.04 Å, which is averaged out in the structure that is given.", "In r²SCAN+rVV10, a gap as narrow as this crystal's is often half the real one, or less."]}, "run_times": {"this_property": ["r²SCAN+rVV10 single point with electric field gradients, 2 runs (22 atoms, spin-polarised): 84 s (192 k-points) and 2.0 min (8×8×8 k-mesh) on 16 vCPUs (AMD EPYC).", "r²SCAN+rVV10 single point (22 atoms, 192 k-points, spin-polarised): 93 s on 16 vCPUs (AMD EPYC).", "Together these used 79 vCPU-minutes."]}}